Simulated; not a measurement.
{"formula": "Nb4SnC2Bi", "space_group": "P-6m2", "property": "Bader charges", "method": {"name": "r²SCAN, with Bader's analysis of the density", "program": "our DFT code", "known_error": "In our tests on over 100 crystals, our DFT code's and VASP's mean charges of an element differed by 0.01 e in the median, and by about 0.3 e at most, in perchlorates, where our DFT code's match a calculation with all the electrons."}, "notes": ["A Bader charge is not an oxidation state: in a salt it's usually smaller, and in an alloy it also counts how the atoms share the space.", "Our own script averages the atoms' charges, and gives any maximum of the density on a bond between two like atoms of a non-metal or metalloid to those atoms.", "Electrons between the atoms, as in an electride, count as an atom's unless the density has a maximum there.", "The values leave out spin–orbit coupling."], "values": {"mean_charges_e": {"Nb": 1.29, "Sn": -0.69, "C": -1.89, "Bi": -0.68}, "mean_basin_volumes_Å3": {"Nb": 13.9, "Sn": 24.9, "C": 12.0, "Bi": 26.2}}, "structure": {"cell": {"a": 3.335, "c": 13.585}, "sites": [["Nb", "2g", 0, 0, 0.3285], ["Nb", "2h", "1/3", "2/3", 0.1672], ["Sn", "1a", 0, 0, 0], ["C", "2i", "2/3", "1/3", 0.2492], ["Bi", "1d", "1/3", "2/3", 0.5]], "relaxed_in": "r²SCAN", "starting_structure": "a calculated one from the Open Quantum Materials Database"}, "ground_state": {"method": "r²SCAN", "program": "our DFT code", "energy_above_hull_meV_per_atom": 83, "magnetic_order": "none"}, "run_times": {"this_property": ["Our DFT code, r²SCAN single point with Bader charges (8 atoms, 900 k-points): 35 s on 4 vCPUs (Intel Xeon)."]}}